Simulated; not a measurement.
{"formula": "In2SbAs", "space_group": "P-4m2", "property": "lattice thermal conductivity", "of": {"temperature_K": 300}, "method": {"name": "the phonons' Boltzmann equation with three-phonon, four-phonon and isotope scattering but none by electrons, and wave-like tunnelling between branches, on forces from r²SCAN+rVV10", "program": "The DFT code, phono3py 4.13 and FourPhonon 1.3, with our own scripts for the force constants", "known_error": "In our test of r²SCAN near 300 K on 44 crystals that are bonded in three dimensions, it lay typically 13% above single crystals' measured values and 50% above polycrystals', and one in ten was off by a factor of 2. None of those was a metal or a magnet, or held hydrogen."}, "notes": ["The conductivity is the ordered model's. Scattering by disorder is left out, so the disordered alloy's may be several times lower, above all where it mixes unlike masses.", "The conductivity is a mean over directions, for the perfect lattice as it is at 0 K, whether or not that survives to this temperature.", "The force constants were fitted to the forces in 128 randomly displaced supercells, without the long-range forces of Born charges, which need a gap.", "The strongest bonds set the cubic forces' share, which says little of a loosely held atom.", "The carriers' medians are weighted by the heat that each mode carries, and that of the free path needn't be the product of the other two. These medians follow whichever modes still carry the heat, so more scattering can raise them.", "Branches are counted from the lowest at each wavevector.", "The phonons' mesh has 3,757 wavevectors, and a listed mode's share of the heat is that of all its equivalent wavevectors together. The modes nearest Γ also stand for the longer waves that the mesh misses, so their shares, and those of the lowest frequencies, depend on the mesh. The four-phonon rates are sampled at random, so the lifetime and share of a mode that is scattered mostly that way can be far off.", "The grains' walls are taken to scatter every phonon.", "The heat capacity and the diffusivity too are the vibrations' alone.", "The supercells' electrons are smeared by 0.2 eV, which weakens any anomaly that comes from the Fermi surface.", "Wavevectors q are in the reciprocal axes of the conventional cell.", "The values leave out spin–orbit coupling."], "caution": "The crystal's structure or ground state is in some doubt; see the notes after the results.", "structure": {"cell": {"a": 4.456, "c": 6.309}, "sites": [["In", "2g", 0, 0.5, 0.2669], ["Sb", "1a", 0, 0, 0], ["As", "1c", 0.5, 0.5, 0.5]], "relaxed_in": "r²SCAN+rVV10", "starting_structure": "an ordered model of a disordered alloy, made by putting other elements into a structure from the Materials Project or the Crystallography Open Database and relaxing it with the learned potential PET-OMat"}, "values": {"conductivity_W_per_m_K": 12, "conductivity_by_axis_W_per_m_K": {"a": 13, "b": 13, "c": 12}, "isotopically_pure_conductivity_W_per_m_K": 12, "conductivity_in_100_nm_grains_W_per_m_K": 5.0, "lattice_thermal_diffusivity_mm2_per_s": 9.8, "isochoric_heat_capacity_MJ_per_m3_K": 1.27, "heat_carriers": {"median_free_path_nm": 220, "median_speed_km_per_s": 2.0, "median_lifetime_ps": 100, "percent_of_heat_capacity_that_carries_half_the_heat": 1.1}, "frequency_below_which_heat_is_carried_cm-1": {"50%": 31, "90%": 73}, "percent_of_heat_by_frequency_cm-1": {"0 to 20": 24, "20 to 40": 41, "40 to 60": 20, "60 to 80": 7, "80 to 100": 3, "100 to 120": 3, "over 120": 3}, "percent_of_heat_by_branch": {"1": 25, "2": 28, "3": 25, "4": 7, "5": 13, "6": 1, "7 to 12": 1}, "modes_that_carry_the_most_heat": [{"branch": 3, "at": "q = (1/17, 0, 0)", "equivalent_wavevectors": 4, "frequency_cm-1": 18, "speed_km_per_s": 3.9, "lifetime_ps": 560, "percent_of_heat": 4.8}, {"branch": 3, "at": "q = (1/17, 0, 1/13)", "equivalent_wavevectors": 8, "frequency_cm-1": 25, "speed_km_per_s": 4.0, "lifetime_ps": 250, "percent_of_heat": 3.7}, {"branch": 3, "at": "q = (1/17, 1/17, 1/13)", "equivalent_wavevectors": 8, "frequency_cm-1": 29, "speed_km_per_s": 3.7, "lifetime_ps": 200, "percent_of_heat": 2.3}, {"branch": 2, "at": "q = (1/17, 0, 0)", "equivalent_wavevectors": 4, "frequency_cm-1": 10, "speed_km_per_s": 2.3, "lifetime_ps": 770, "percent_of_heat": 2.3}, {"branch": 3, "at": "q = (1/17, 1/17, 0)", "equivalent_wavevectors": 4, "frequency_cm-1": 23, "speed_km_per_s": 3.6, "lifetime_ps": 300, "percent_of_heat": 1.9}, {"branch": 1, "at": "q = (1/17, 0, 0)", "equivalent_wavevectors": 4, "frequency_cm-1": 7, "speed_km_per_s": 1.6, "lifetime_ps": 1300, "percent_of_heat": 1.9}, {"branch": 2, "at": "q = (1/17, 0, 1/13)", "equivalent_wavevectors": 8, "frequency_cm-1": 12, "speed_km_per_s": 1.9, "lifetime_ps": 480, "percent_of_heat": 1.6}, {"branch": 3, "at": "q = (0, 0, 1/13)", "equivalent_wavevectors": 2, "frequency_cm-1": 15, "speed_km_per_s": 3.6, "lifetime_ps": 450, "percent_of_heat": 1.5}], "heat_capacity_weighted_anharmonic_linewidth_percent_of_frequency": 1.1, "cubic_forces_at_classical_thermal_displacements_percent_of_harmonic": 19, "four_phonon_percent_of_heat_carrying_phonons_scattering": 19, "tunnelling_percent_of_conductivity": 0}, "ground_state": {"method": "r²SCAN+rVV10", "program": "dft", "energy_above_hull_meV_per_atom": 23, "magnetic_order": "none"}, "notes_on_the_results": {"notes": ["In r²SCAN+rVV10 the crystal has no gap, or one of under 0.1 eV. Heat that electrons carry, which is most of a good metal's, is left out, and so is their scattering of phonons. In our test, InAs, InSb and black phosphorus, whose calculated gaps are under 0.1 eV, came within 13% of their measured conductivities. Cu, TiC and θ-TaN came within 15% of the lattice's part in published calculations that have that scattering, but W was 4 times as high. Al was about 2 to 3.5 times as high as published even without it. TiN, HfN, TaC and NbC, which were checked for their high values, were 4 to 9 times as high as published lattice parts.", "The conductivity would be 29% higher without four-phonon scattering, and 2% lower in the relaxation-time approximation.", "Our own correction for the longest sound waves, which phono3py's mesh samples poorly, gives 11% of the conductivity.", "A separate calculation of its harmonic spectrum, by frozen waves, found no imaginary mode at its own wavevectors.", "The remaining notes are on the crystal's structure and ground state.", "Another structure of this formula, one from Alexandria in space group I-42d, lies 13 meV per atom below the crystal.", "The ground state's bands, in r²SCAN+rVV10, touch or overlap only slightly, and that functional can close a real gap."]}, "run_times": {"this_property": ["Drawing of randomly displaced supercells: 1 s on 4 vCPUs (AMD EPYC).", "r²SCAN+rVV10 single point, 132 runs: from 7 s (16 atoms, 3×3×3 k-mesh) to 42 s (32 atoms, 4×4×4 k-mesh) on 16 vCPUs (AMD EPYC), summing to 36 min.", "phono3py and FourPhonon, phonon Boltzmann transport with three-phonon scattering and randomly sampled four-phonon processes, after a fit of force constants to given forces (4 atoms, 3,757 three-phonon q-points): 1.8 min on 16 vCPUs (AMD EPYC).", "Together these used 10 vCPU-hours."]}}